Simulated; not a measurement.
{"formula": "Ba2RuCuGa6", "space_group": "R-3m", "property": "electric field gradients and quadrupole couplings", "method": {"name": "r²SCAN", "program": "dft", "known_error": "In our tests on 74 crystals, 83 quadrupole couplings of various elements lay typically 10% from the measured ones, and within 25% four times in five, though small ones can be far off."}, "notes": ["The gradients are for atoms at rest. Vzz is the tensor's principal value of largest size. A coupling is the size of eQVzz/h, for the isotope's tabulated quadrupole moment Q (Stone, IAEA, INDC(NDS)-0833, 2021)."], "caution": "Some of these results are doubtful; see the notes after them.", "structure": {"cell": {"a": 6.598, "c": 17.478}, "sites": [["Ba", "6c", 0, 0, 0.2101], ["Ru", "3a", 0, 0, 0], ["Cu", "3b", 0, 0, 0.5], ["Ga", "18h", 0.1358, 0.8642, 0.6121]], "relaxed_in": "r²SCAN", "starting_structure": "a calculated one from the Alexandria database"}, "values": {"sites": {"Ba": {"Vzz_1e21_V_per_m2": -8.14, "asymmetry": 0.0, "isotope": "137Ba", "quadrupole_coupling_size_MHz": 46.5, "highest_NQR_line_MHz": 23.2}, "Ru": {"Vzz_1e21_V_per_m2": 1.72, "asymmetry": 0.01, "isotope": "101Ru", "quadrupole_coupling_size_MHz": 19.1, "highest_NQR_line_MHz": 5.73}, "Cu": {"Vzz_1e21_V_per_m2": 2.27, "asymmetry": 0.0, "Vzz_axis": "along c", "isotope": "63Cu", "quadrupole_coupling_size_MHz": 12.1, "highest_NQR_line_MHz": 6.04}, "Ga": {"Vzz_1e21_V_per_m2": -9.8, "asymmetry": 0.14, "isotope": "69Ga", "quadrupole_coupling_size_MHz": 40.5, "highest_NQR_line_MHz": 20.3}}}, "ground_state": {"method": "r²SCAN", "program": "dft", "energy_above_hull_meV_per_atom": 83, "magnetic_order": "none"}, "notes_on_the_results": {"notes": ["By Löwdin's projections, Cu's d orbitals hold 9.67 electrons, and dxy + dx²−y² − (dxz + dyz)/2 − dz² is +0.04, with z along the axis of Vzz. These counts move charge from anions to cations, so they compare only between sites with like neighbours, and to about 0.03 electron. A positive imbalance makes Vzz more positive, but uneven p orbitals, which aren't counted, often outweigh it.", "At Ba, Ru and Ga, a coarser mesh of k-points may change the gradient by up to a quarter, or by 0.04 × 10²¹ V/m² where it is small.", "The remaining notes are on the crystal's structure and ground state.", "The crystal's relaxation began in space group C2/m with 10 atoms in the primitive cell, and ended within 0.03 Å of the higher symmetry of space group R-3m."]}, "run_times": {"this_property": ["r²SCAN single point with electric field gradients, 2 runs (10 atoms): 42 s (2,000 k-points) and 43 s (864 k-points) on 16 vCPUs.", "r²SCAN single point (10 atoms, 432 k-points): 13 s on 16 vCPUs (AMD EPYC).", "Together these used 26 vCPU-minutes."]}}